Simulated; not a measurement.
{"formula": "Y4SnBiN", "space_group": "Cmcm", "property": "magnetic ground state among collinear orders", "method": {"name": "r²SCAN+rVV10", "program": "dft", "known_error": "On metals with no moment on V to Ni or in an f shell in our tests, it told rightly whether a magnet has a net moment or is an antiferromagnet in 4 of 7, gave moments to 7 of 18 that have no magnetic order, and made weak magnets' moments several times too large. Its competing phases and elements may have used any of our builds. Put on one zero, their energies agreed within 0.13 meV per atom in nine of ten, but about one magnetic run in fifty ended in another state."}, "notes": ["The moments are spins alone, and a site's is that within a sphere whose radius is about 0.4 of its atom's shortest bond.", "A label such as Y1 counts that element's sites, in the structure's order.", "The values with spin–orbit coupling rest on a further run, with no atom moved and the spins started along c. All the others leave it out.", "The polarisation is averaged over about 0.1 eV."], "caution": "Some of these results are doubtful; see the notes after them.", "structure": {"cell": {"a": 6.58, "b": 16.181, "c": 6.585}, "sites": [["Y", "4c", 0, 0.0852, 0.25], ["Y", "4c", 0, 0.4106, 0.25], ["Y", "8d", 0.25, 0.25, 0], ["Sn", "4c", 0, 0.8915, 0.25], ["Bi", "4c", 0, 0.6061, 0.25], ["N", "4c", 0, 0.2511, 0.25]], "relaxed_in": "r²SCAN+rVV10", "starting_structure": "a calculated one from the Alexandria database"}, "values": {"magnetic_order": "ferromagnetic", "kind_of_order_is_decided_in_this_method": true, "net_moment_μB_per_formula_unit": 1.56, "magnetisation_T": 0.1, "site_moments_μB": {"Y1": 0.16, "Y2": 0.16, "Y3": 0.1, "Sn": -0.05, "Bi": -0.03, "N": -0.03}, "spin_polarisation_at_fermi_level_percent": 29, "with_spin_orbit": {"sizes_of_spin_moments_μB": {"Y": 0.13}, "net_spin_moment_μB_per_formula_unit": 1.57}, "without_it_on_the_same_k_points": {"sizes_of_spin_moments_μB": {"Y": 0.13}, "net_spin_moment_μB_per_formula_unit": 1.56}, "list_of_orders": [{"order": "parallel spins", "energy_meV_per_magnetic_atom": 0}, {"order": "no moments", "energy_meV_per_magnetic_atom": 21}]}, "ground_state": {"method": "r²SCAN+rVV10", "program": "dft", "energy_above_hull_meV_per_atom": 80}, "notes_on_the_results": {"notes": ["By their coarse meshes of k-points, the list's energies can be several meV off.", "The pairs that N bridges at over 140° are Y–N–Y at 4.65 Å (179°) and 5.27 Å (180°). DFT often gives a metal weak moments that the real one lacks, so this one's may not be real.", "This is the lowest state found from 19 collinear starts. The list's distances and energies, per Y, are from rougher runs with fewer k-points, on the structure relaxed from parallel spins. With the two compared states relaxed and with the full k-points, the best other state lies 17.7 meV per Y higher."]}}